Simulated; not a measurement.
{"formula": "Rb2CeU3O12", "space_group": "R-3m", "property": "refractive index and optical absorption", "method": {"name": "r²SCAN with spin–orbit coupling, by independent particles, with the shift that would give HSE06's gap without the coupling, and without excitons, local fields or phonons", "program": "dft", "known_error": "In our tests it missed 15 measured gaps of compounds of Tl, Pb or Bi by 0.4 eV on average, mostly too low, and eight refractive indices were 4% too high."}, "notes": ["Each transition is smeared by 0.1 eV, which limits how well an onset is placed.", "The remaining notes are on the crystal's structure and ground state.", "Where empty 5f levels set the gap, that in r²SCAN can be far narrower than a hybrid functional's, and we haven't tested it against measurement.", "With spin–orbit coupling a gap in r²SCAN is usually too narrow, so it needn't be nearer the real one than the gap without."], "structure": {"cell": {"a": 8.016, "c": 19.147}, "sites": [["Rb", "6c", 0, 0, 0.3435], ["Ce", "3a", 0, 0, 0], ["U", "9d", 0.5, 0, 0.5], ["O", "18h", 0.1228, 0.8772, 0.1866], ["O", "18h", 0.1351, 0.8649, 0.9356]], "relaxed_in": "r²SCAN", "starting_structure": "a calculated one from the Alexandria database"}, "values": {"refractive_index_at_long_wavelengths": 1.96, "electronic_permittivity": 3.84, "refractive_index_at_589_nm": 2.03, "refractive_index_at_589_nm_by_polarisation": {"across c": 2.03, "along c": 2.05}, "birefringence_at_long_wavelengths": 0.027, "birefringence_at_589_nm": 0.025, "abbe_number": 16, "onset_of_direct_absorption_at_1_per_μm_eV": 3.44, "onset_above_band_gap_eV": 0.22, "onset_of_direct_absorption_at_10_per_μm_eV": 3.96, "direct_absorption_at_589_nm_per_μm": 0, "efficiency_of_an_ideal_solar_cell_0.5_μm_thick_by_direct_absorption_percent": 1.6}, "ground_state": {"method": "r²SCAN", "program": "dft", "energy_above_hull_meV_per_atom": 65, "magnetic_order": "none"}, "notes_on_the_results": {"notes": ["Every transition is moved up by 1.53 eV, which without the coupling would make the least direct gap 3.63 eV, as in HSE06. The coupling narrows r²SCAN's least direct gap by 0.33 eV, to 1.77 eV, which the shift makes 3.30 eV. It narrows r²SCAN's band gap by 0.34 eV, and the same change turns the 3.56 eV in HSE06 into 3.22 eV.", "The polarisations' onsets lie close together: their spread, from where one reaches 1 per μm to where all do, is 0.05 eV.", "Up to 10 eV, the mean ε₂, smoothed by 0.1 eV, has a peak of 3.4 at 8.6 eV.", "Without the coupling, by the same functional and shift, absorption would reach 1 per μm at 3.82 eV, which is 0.26 eV above its band gap of 3.56 eV; the index at 589 nm would be 2.04; the Abbe number would be 17.5; a film's efficiency would be 0.3%.", "With an empty 5f shell, the real absorption can begin far under HSE06's gap. UO₃'s begins about 1 eV under it (Wei et al., Chem. Sci. 16, 6744, 2025), and uranyl salts absorb from 2.5 eV (Skrodzki et al., Sci. Rep. 8, 11629, 2018), though our HSE06 gives UO₂F₂ a gap of 5.0 eV. r²SCAN misplaces the f levels of Ce and uranium, so the transitions from or to them are unreliable."]}, "run_times": {"this_property": ["r²SCAN single point (18 atoms, 3×3×3 k-mesh): 12 s on 4 vCPUs (Intel Xeon).", "HSE06 single point with band energies (18 atoms, 3×3×3 k-mesh, bands at 3 k-points): 56 s on 16 vCPUs (AMD EPYC).", "r²SCAN+SOC single point with band energies (18 atoms, 3×3×3 k-mesh, with a search for the band edges over many further k-points): 14 s on 16 vCPUs (Intel Xeon).", "r²SCAN+SOC single point with independent-particle optics (18 atoms, 50 k-points, 3,200-point k-mesh for the optics, 234 empty bands): 80 min on 32 vCPUs (Intel Xeon).", "r²SCAN single point with independent-particle optics (18 atoms, 50 k-points, 3,200-point k-mesh for the optics, 189 bands): 51 s on 16 vCPUs (AMD EPYC).", "r²SCAN single point with independent-particle optics (18 atoms, 4×4×4 k-mesh, 189 bands, k·p interpolation between the k-points): 84 s on 4 vCPUs (Intel Xeon).", "Together these used 43 vCPU-hours."]}}